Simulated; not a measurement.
{"formula": "CdCl2", "space_group": "R-3m", "property": "the optical frequencies, with the atoms that move in each", "method": {"name": "lattice dynamics at Γ, starting from the crystal as relaxed in r²SCAN0", "program": "our DFT code", "run_in": "r²SCAN0", "as_run": ["Our DFT code calculated the vibrations at Γ by perturbation theory in r²SCAN0, for the relaxed crystal."], "in_general": "The harmonic frequencies at the zone centre of the primitive cell are calculated in the ground state's own method and magnetic order, for a metal or an insulator. They leave out the longitudinal shift, anharmonicity and the rest of the zone, so they can't show that a crystal is stable. Against 15 or more crystals' measurements, r²SCAN's and HSE06's highest frequency was typically 2 or 3% off, more if soft. Our DFT code gives the force constants, or VASP the forces on displaced atoms, from which our own scripts take them. The scripts impose the crystal's symmetry and the acoustic sum rule, and find the modes."}, "notes": ["Our DFT code calculated the vibrations at Γ by perturbation theory in r²SCAN0, for the relaxed crystal."], "structure": {"cell": {"a": 3.857, "c": 18.327}, "sites": [["Cd", "3a", 0, 0, 0], ["Cl", "6c", 0, 0, 0.2561]], "relaxed_in": "r²SCAN0", "starting_structure": "a measured one from the Crystallography Open Database"}, "values": {"lowest_optical_vibration_at_Γ_in_cm⁻¹": 133, "highest_vibration_at_Γ_without_the_longitudinal_shift_in_cm⁻¹": 227}, "notes_on_the_results": {"notes": ["Optical vibrations at Γ in cm⁻¹, each with the element that has the largest share of its kinetic energy: 133 (×2, 100% Cl), 155 (×2, 61% Cl), 209 (61% Cl), 227 (100% Cl). In a polar crystal these are the transverse frequencies.", "Each element's frequency in cm⁻¹, if one of its atoms moved in every primitive cell, all in step, with the other atoms held, as a root mean square over sites and directions: Cd 109 and Cl 154. That leaves out the forces between an atom and its own copies, the nearest 3.9 Å away, so an atom that moved alone could be far faster. The root mean square of all the frequencies at Γ, with the three acoustic ones as zero, is 141 cm⁻¹."]}, "run_times": {"this_calculation": ["Our DFT code, r²SCAN0 DFPT Γ-point phonons with their ground state (3 atoms, 108 k-points): 94 s on 16 vCPUs (AMD EPYC)."]}}